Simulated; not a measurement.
{"series": "Hf0.5Zr0.5O2 with 6 X on cation sites, in a cell of 32 formula units, stress-free", "what_changes": "the element X", "about": "These values are gathered from the members' own records, and the series may have further members that aren't given here. A pair of members is compared in the methods that have both. The methods disagree on it if two put it in opposite orders, each by more than any stated margin, and it's otherwise too close to tell if one is within that margin. Signs are counted likewise. A percentage is null where the mean size is within the margin. Agreement between methods doesn't show that they're right.", "quantities": [{"quantity": "the monoclinic (P2₁/c) phase's energy over the polar phase's, in meV per formula unit", "methods_and_checks": ["DFT, from structures that the learned potential PET-MAD proposed. Each semilocal functional has its own relaxations, and any other method is a single point on those of r²SCAN+rVV10. The nearest checks against measurements follow, for r²SCAN+rVV10. The tetragonal phase's energy over the monoclinic's at 0 K, against the heats of that change in hot HfO2 and ZrO2: 28% too high on 2 values (mark 30%); the change is 98% off. This missed our marks. Whether the dopants with which one lab found a high remanent polarisation (Y, La, Sr, Ba, Nd, Sm and Er) favour polar over monoclinic HfO2, at 6.25%, more than those with a low one (Al, Ga, In, Mg, Co and Ni): 42 of 42 pairs go the right way. This met our marks. The order within either group wasn't tested. Which way HfO2's phases move with more Y, Sr, Ba, Mg or Ce, against experiment: 5 of 6 go the right way. This met our marks. The wrong one is Mg's."], "members": [{"member": "Si", "note": "No value, as the polar phase relaxed to a structure nearer to the tetragonal phase."}, {"member": "Ge", "note": "The polar phase isn't kept in r²SCAN. Its own record lists a doubt. The cell that is listed as the polar phase is strongly distorted, and lies 26% of the way to the monoclinic phase. The cell that is listed as the monoclinic phase is strongly distorted, and lies 27% of the way to the polar phase.", "PBEsol": -43.5, "LDA": -36.0, "HSE06": -54.4}, {"member": "Ce", "note": "No value, as the monoclinic phase distorted past our own limits for counting it as that phase."}, {"member": "Ti", "r²SCAN": -65.0, "PBEsol": -70.1, "LDA": -59.2, "HSE06": -77.3}, {"member": "Sn", "r²SCAN+rVV10": -25.4, "r²SCAN": -41.2, "PBEsol": -40.1, "LDA": -28.4, "HSE06": -54.5}]}, {"quantity": "the tetragonal (P4₂/nmc) phase's energy over the polar phase's, in meV per formula unit", "methods_and_checks": ["DFT, from structures that the learned potential PET-MAD proposed. Each semilocal functional has its own relaxations, and any other method is a single point on those of r²SCAN+rVV10. The nearest checks against measurements follow, for r²SCAN+rVV10. The tetragonal phase's energy over the monoclinic's at 0 K, against the heats of that change in hot HfO2 and ZrO2: 28% too high on 2 values (mark 30%); the change is 98% off. This missed our marks. Whether the dopants with which one lab found a high remanent polarisation (Y, La, Sr, Ba, Nd, Sm and Er) favour polar over monoclinic HfO2, at 6.25%, more than those with a low one (Al, Ga, In, Mg, Co and Ni): 42 of 42 pairs go the right way. This met our marks. The order within either group wasn't tested. Which way HfO2's phases move with more Y, Sr, Ba, Mg or Ce, against experiment: 5 of 6 go the right way. This met our marks. The wrong one is Mg's."], "members": [{"member": "Si", "note": "No value, as the polar phase relaxed to a structure nearer to the tetragonal phase."}, {"member": "Ge", "note": "The polar phase isn't kept in r²SCAN. Its own record lists a doubt. The cell that is listed as the polar phase is strongly distorted, and lies 26% of the way to the monoclinic phase. The cell that is listed as tetragonal is so only on average. It has distorted with the cell's own period, and only 50% of the Hf and Zr that could have eight bonds keep them. An undistorted tetragonal phase would lie higher.", "PBEsol": -32.8, "LDA": -40.4, "HSE06": -35.4}, {"member": "Ce", "note": "Its own record lists a doubt. The cell that is listed as tetragonal is so only on average. It has distorted with the cell's own period, and only 31% of the Hf and Zr that could have eight bonds keep them. An undistorted tetragonal phase would lie higher.", "r²SCAN+rVV10": 5.0, "r²SCAN": 8.5, "PBEsol": 2.8, "LDA": -8.0, "HSE06": 14.0}, {"member": "Ti", "note": "Its own record lists a doubt. The cell that is listed as tetragonal is so only on average. It has distorted with the cell's own period, and only 58% of the Hf and Zr that could have eight bonds keep them. An undistorted tetragonal phase would lie higher.", "r²SCAN": 6.1, "PBEsol": 12.2, "HSE06": -1.1}, {"member": "Sn", "r²SCAN+rVV10": 40.6, "PBEsol": 34.7, "LDA": 32.5, "HSE06": 34.1}]}, {"quantity": "the polar phase's gap, in eV", "methods_and_checks": ["DFT, from structures that the learned potential PET-MAD proposed. Each semilocal functional has its own relaxations, and any other method is a single point on those of r²SCAN+rVV10. The gap counts a defect's level. The nearest checks against measurements follow. The HSE06 gap, against a film of Hf0.5Zr0.5O2: 6% too high on 1 value (mark 10%). This met our marks."], "members": [{"member": "Si", "note": "No value, as the polar phase relaxed to a structure nearer to the tetragonal phase."}, {"member": "Ge", "note": "The polar phase isn't kept in r²SCAN. Its own record lists a doubt. The cell that is listed as the polar phase is strongly distorted, and lies 26% of the way to the monoclinic phase.", "r²SCAN+rVV10": 4.03, "PBEsol": 3.58, "LDA": 3.35, "HSE06": 5.18}, {"member": "Ce", "r²SCAN+rVV10": 2.23, "r²SCAN": 2.2, "PBEsol": 1.96, "LDA": 2.02, "HSE06": 3.79}, {"member": "Ti", "r²SCAN+rVV10": 3.15, "r²SCAN": 3.21, "PBEsol": 2.76, "LDA": 2.73, "HSE06": 4.39}, {"member": "Sn", "r²SCAN+rVV10": 4.09, "r²SCAN": 4.15, "PBEsol": 3.35, "LDA": 3.43, "HSE06": 5.16}], "agreement": {"margin": 0.03, "all methods": {"on_each_member's_sign": {"agree": 4, "disagree": 0}, "on_each_pair's_order": {"agree": 5, "disagree": 1}}, "PBEsol against r²SCAN+rVV10": {"on_each_member's_sign": {"agree": 4, "disagree": 0}, "on_each_pair's_order": {"agree": 5, "disagree": 1}, "mean_difference": -0.463, "mean_absolute_difference_as_percent_of_the_mean_size": 13.7, "mean_absolute_difference_in_changes_between_members_as_percent_of_their_mean_size": 22.8}, "LDA against r²SCAN+rVV10": {"on_each_member's_sign": {"agree": 4, "disagree": 0}, "on_each_pair's_order": {"agree": 6, "disagree": 0}, "mean_difference": -0.492, "mean_absolute_difference_as_percent_of_the_mean_size": 14.6, "mean_absolute_difference_in_changes_between_members_as_percent_of_their_mean_size": 25.5}, "HSE06 against r²SCAN+rVV10": {"on_each_member's_sign": {"agree": 4, "disagree": 0}, "on_each_pair's_order": {"agree": 5, "disagree": 0, "too_close_to_tell": 1}, "mean_difference": 1.25, "mean_absolute_difference_as_percent_of_the_mean_size": 37.2, "mean_absolute_difference_in_changes_between_members_as_percent_of_their_mean_size": 24.1}, "r²SCAN against r²SCAN+rVV10": {"on_each_member's_sign": {"agree": 3, "disagree": 0}, "on_each_pair's_order": {"agree": 3, "disagree": 0}, "mean_difference": 0.03, "mean_absolute_difference_as_percent_of_the_mean_size": 1.6, "mean_absolute_difference_in_changes_between_members_as_percent_of_their_mean_size": 4.8}}}, {"quantity": "the barrier to uniform reversal by the tetragonal structure, in meV per formula unit", "methods_and_checks": ["DFT, from structures that the learned potential PET-MAD proposed. Each semilocal functional has its own relaxations, and any other method is a single point on those of r²SCAN+rVV10. A barrier is its top over the starting state, so it leaves out the larger climb from any lower structure on the way. Barriers have no measured values. The nearest checks against measurements follow, for r²SCAN+rVV10. The steepest slope of a uniform reversal's energy against its polarisation, on the route where it's least, against the coercive fields along c of (111) HfO2 films with Ce, Y or Zr: 7.7 times as large on 5 values (mark 50%). This missed our marks. Films switch by nuclei and moving walls."], "members": [{"member": "Si", "note": "No value, as the polar phase relaxed to a structure nearer to the tetragonal phase."}, {"member": "Ge", "note": "No value, as the reversed state relaxed to a structure nearer to the tetragonal phase."}, {"member": "Ce", "r²SCAN+rVV10": 24.1, "r²SCAN": 25.8, "PBEsol": 19.5, "LDA": 13.3, "HSE06": 24.6}, {"member": "Ti", "r²SCAN+rVV10": 47.6, "r²SCAN": 42.3, "PBEsol": 47.6, "LDA": 54.3, "HSE06": 40.0}, {"member": "Sn", "r²SCAN+rVV10": 52.2, "r²SCAN": 50.8, "PBEsol": 48.0, "LDA": 47.7, "HSE06": 46.8}], "agreement": {"margin": 2.0, "all methods": {"on_each_member's_sign": {"agree": 3, "disagree": 0}, "on_each_pair's_order": {"agree": 2, "disagree": 1}}, "r²SCAN against r²SCAN+rVV10": {"on_each_member's_sign": {"agree": 3, "disagree": 0}, "on_each_pair's_order": {"agree": 3, "disagree": 0}, "mean_difference": -1.67, "mean_absolute_difference_as_percent_of_the_mean_size": 6.8, "mean_absolute_difference_in_changes_between_members_as_percent_of_their_mean_size": 24.9}, "PBEsol against r²SCAN+rVV10": {"on_each_member's_sign": {"agree": 3, "disagree": 0}, "on_each_pair's_order": {"agree": 2, "disagree": 0, "too_close_to_tell": 1}, "mean_difference": -2.93, "mean_absolute_difference_as_percent_of_the_mean_size": 7.1, "mean_absolute_difference_in_changes_between_members_as_percent_of_their_mean_size": 16.4}, "LDA against r²SCAN+rVV10": {"on_each_member's_sign": {"agree": 3, "disagree": 0}, "on_each_pair's_order": {"agree": 2, "disagree": 1}, "mean_difference": -2.87, "mean_absolute_difference_as_percent_of_the_mean_size": 17.8, "mean_absolute_difference_in_changes_between_members_as_percent_of_their_mean_size": 62.3}, "HSE06 against r²SCAN+rVV10": {"on_each_member's_sign": {"agree": 3, "disagree": 0}, "on_each_pair's_order": {"agree": 3, "disagree": 0}, "mean_difference": -4.17, "mean_absolute_difference_as_percent_of_the_mean_size": 10.9, "mean_absolute_difference_in_changes_between_members_as_percent_of_their_mean_size": 28.8}}}, {"quantity": "the barrier to uniform reversal across the cation planes, in meV per formula unit", "methods_and_checks": ["DFT, from structures that the learned potential PET-MAD proposed. Each semilocal functional has its own relaxations, and any other method is a single point on those of r²SCAN+rVV10. A barrier is its top over the starting state, so it leaves out the larger climb from any lower structure on the way. Barriers have no measured values. The nearest checks against measurements follow, for r²SCAN+rVV10. The steepest slope of a uniform reversal's energy against its polarisation, on the route where it's least, against the coercive fields along c of (111) HfO2 films with Ce, Y or Zr: 7.7 times as large on 5 values (mark 50%). This missed our marks. Films switch by nuclei and moving walls."], "members": [{"member": "Si", "note": "No value, as the polar phase relaxed to a structure nearer to the tetragonal phase."}, {"member": "Ge", "note": "The polar phase isn't kept in r²SCAN. Its own record lists a doubt. The cell that is listed as the polar phase is strongly distorted, and lies 26% of the way to the monoclinic phase.", "PBEsol": 181.9, "LDA": 168.4, "HSE06": 240.0}, {"member": "Ce", "r²SCAN+rVV10": 133.3, "r²SCAN": 145.5, "PBEsol": 138.1, "LDA": 137.1, "HSE06": 164.6}, {"member": "Ti", "r²SCAN+rVV10": 105.6, "r²SCAN": 121.8, "PBEsol": 105.3, "LDA": 100.8, "HSE06": 134.1}, {"member": "Sn", "r²SCAN+rVV10": 147.5, "r²SCAN": 165.2, "PBEsol": 149.3, "LDA": 142.6, "HSE06": 182.7}]}, {"quantity": "the barrier on the lowest free path found, in meV per formula unit", "methods_and_checks": ["DFT, from structures that the learned potential PET-MAD proposed. Each semilocal functional has its own relaxations, and any other method is a single point on those of r²SCAN+rVV10. A barrier is its top over the starting state, so it leaves out the larger climb from any lower structure on the way. On a free path the rows of atoms needn't reverse in step, so its barrier depends on the cell's size. The main method is r²SCAN+rVV10. The other methods have only the saddle that is highest in the main one. Barriers have no measured values. The nearest checks against measurements follow, for r²SCAN+rVV10. The steepest slope of a uniform reversal's energy against its polarisation, on the route where it's least, against the coercive fields along c of (111) HfO2 films with Ce, Y or Zr: 7.7 times as large on 5 values (mark 50%). This missed our marks. Films switch by nuclei and moving walls."], "members": [{"member": "Si", "note": "No value, as the polar phase relaxed to a structure nearer to the tetragonal phase."}, {"member": "Ge", "note": "The polar phase isn't kept in r²SCAN. Not every route had a reversed state to search towards. Its own record lists a doubt. The cell that is listed as the polar phase is strongly distorted, and lies 26% of the way to the monoclinic phase.", "PBEsol": 105.4, "LDA": 100.9, "HSE06": 127.1}, {"member": "Ce", "r²SCAN+rVV10": 19.5, "r²SCAN": 19.7, "PBEsol": 16.0, "LDA": 10.4, "HSE06": 20.0}, {"member": "Ti", "note": "Its own record lists a doubt. On the free path HSE06 has only a point at the r²SCAN+rVV10 top, and is much lower there. Its own top may lie elsewhere on that path and be higher.", "r²SCAN+rVV10": 25.8, "PBEsol": 25.2, "LDA": 32.4, "HSE06": 13.9}, {"member": "Sn", "note": "Its own record lists a doubt. The structure found as the free path's top lies no higher than an end of its path in HSE06 (-12.9 meV per formula unit), so it's no top there, and isn't given as a barrier. The free path's top lies at 0.34 eV a cell in PET-MAD and 0.86 in r²SCAN+rVV10, where an atom has moved 0.13 Å from the path. So the search is a poor guide here, and it wasn't tested that this saddle still joins the two states.", "r²SCAN+rVV10": 26.9, "r²SCAN": 7.4, "PBEsol": 31.2, "LDA": 37.6}]}, {"quantity": "the polarisation that reverses by the tetragonal structure, in μC/cm²", "methods_and_checks": ["DFT, from structures that the learned potential PET-MAD proposed. Each semilocal functional has its own relaxations, and any other method is a single point on those of r²SCAN+rVV10. The nearest checks against measurements follow, for r²SCAN+rVV10. The polarisation by the tetragonal route, against spontaneous ones inferred from Y-doped HfO2 films: 12% off on 3 values (mark 20%). This met our marks. That polarisation, against √3 times the remanent one of (111) HfO2 films with Ce, Y or Zr: 2.1 times as large on 5 values (mark 20%); the changes are 46% off; 2 of 2 go the right way. This missed our marks. A remanent value counts only the part of a film that is polar and switches."], "members": [{"member": "Si", "note": "No value, as the polar phase relaxed to a structure nearer to the tetragonal phase."}, {"member": "Ge", "note": "No value, as the reversed state relaxed to a structure nearer to the tetragonal phase."}, {"member": "Ce", "r²SCAN+rVV10": 44.6, "r²SCAN": 42.8, "PBEsol": 44.1, "LDA": 44.6}, {"member": "Ti", "r²SCAN+rVV10": 51.5, "r²SCAN": 44.3, "PBEsol": 53.2, "LDA": 58.3}, {"member": "Sn", "r²SCAN+rVV10": 46.7, "r²SCAN": 40.4, "PBEsol": 47.4, "LDA": 51.6}], "agreement": {"margin": 0.3, "all methods": {"on_each_member's_sign": {"agree": 3, "disagree": 0}, "on_each_pair's_order": {"agree": 2, "disagree": 1}}, "r²SCAN against r²SCAN+rVV10": {"on_each_member's_sign": {"agree": 3, "disagree": 0}, "on_each_pair's_order": {"agree": 2, "disagree": 1}, "mean_difference": -5.1, "mean_absolute_difference_as_percent_of_the_mean_size": 10.7, "mean_absolute_difference_in_changes_between_members_as_percent_of_their_mean_size": 78.3}, "PBEsol against r²SCAN+rVV10": {"on_each_member's_sign": {"agree": 3, "disagree": 0}, "on_each_pair's_order": {"agree": 3, "disagree": 0}, "mean_difference": 0.633, "mean_absolute_difference_as_percent_of_the_mean_size": 2.0, "mean_absolute_difference_in_changes_between_members_as_percent_of_their_mean_size": 31.9}, "LDA against r²SCAN+rVV10": {"on_each_member's_sign": {"agree": 3, "disagree": 0}, "on_each_pair's_order": {"agree": 3, "disagree": 0}, "mean_difference": 3.9, "mean_absolute_difference_as_percent_of_the_mean_size": 8.2, "mean_absolute_difference_in_changes_between_members_as_percent_of_their_mean_size": 98.6}}}, {"quantity": "the polarisation that reverses across the cation planes, in μC/cm²", "methods_and_checks": ["DFT, from structures that the learned potential PET-MAD proposed. Each semilocal functional has its own relaxations, and any other method is a single point on those of r²SCAN+rVV10. The nearest checks against measurements follow, for r²SCAN+rVV10. The polarisation by the tetragonal route, against spontaneous ones inferred from Y-doped HfO2 films: 12% off on 3 values (mark 20%). This met our marks. That polarisation, against √3 times the remanent one of (111) HfO2 films with Ce, Y or Zr: 2.1 times as large on 5 values (mark 20%); the changes are 46% off; 2 of 2 go the right way. This missed our marks. A remanent value counts only the part of a film that is polar and switches."], "members": [{"member": "Si", "note": "No value, as the polar phase relaxed to a structure nearer to the tetragonal phase."}, {"member": "Ge", "note": "The polar phase isn't kept in r²SCAN. Its own record lists a doubt. The cell that is listed as the polar phase is strongly distorted, and lies 26% of the way to the monoclinic phase.", "LDA": 93.6}, {"member": "Ce", "r²SCAN+rVV10": 73.2, "r²SCAN": 74.4, "PBEsol": 74.2, "LDA": 75.5}, {"member": "Ti", "r²SCAN+rVV10": 71.5, "r²SCAN": 77.1, "PBEsol": 70.2, "LDA": 67.6}, {"member": "Sn", "r²SCAN+rVV10": 74.1, "r²SCAN": 79.0, "PBEsol": 73.5, "LDA": 71.5}]}]}